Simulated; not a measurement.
{"formula": "Mg2Cu2Au3", "space_group": "Cmmm", "property": "Mössbauer parameters", "of": {"nucleus": "197Au"}, "method": {"name": "r²SCAN", "program": "dft", "known_error": "Those of linear gold(I) were 11 to 38% too small, and those of square-planar gold(III) up to 1.9 mm/s off, most of all where the measured one is near zero."}, "notes": ["Spin–orbit coupling is left out, which can move the gradients at and beside Au. In our tests it moved some heavy elements' by next to nothing, and Bi's in Bi₂Se₃ by over half.", "The line was fitted to shifts from −1.47 to +2.45 mm/s, so one outside that range may be further off."], "caution": "Some of these results are doubtful; see the notes after them.", "structure": {"cell": {"a": 3.858, "b": 19.629, "c": 2.947}, "sites": [["Mg", "4i", 0, 0.079, 0], ["Cu", "4i", 0, 0.215, 0], ["Au", "2c", 0.5, 0, 0.5], ["Au", "4j", 0, 0.3404, 0.5]], "relaxed_in": "r²SCAN", "starting_structure": "a calculated one from the Alexandria database"}, "values": {"sites": {"Au1": {"isomer_shift_mm_per_s": null, "quadrupole_splitting_mm_per_s": -0.92, "Vzz_1e21_V_per_m2": -8.5, "asymmetry": 0.38, "Vzz_axis": "along c (towards a neighbouring Au)"}, "Au2": {"isomer_shift_mm_per_s": null, "quadrupole_splitting_mm_per_s": -1.43, "Vzz_1e21_V_per_m2": -13.4, "asymmetry": 0.23, "Vzz_axis": "along c (towards a neighbouring Au)"}}}, "ground_state": {"method": "r²SCAN", "program": "dft", "energy_above_hull_meV_per_atom": 89, "magnetic_order": "none"}, "notes_on_the_results": {"notes": ["The parameters are for atoms at rest. Velocities are for the γ ray of 77.3 keV. The splitting has the sign of eQVzz, for the ground level's tabulated quadrupole moment Q of +547 mb (Stone, IAEA, INDC(NDS)-0833, 2021). A site's number counts its element's sites in the structure's order.", "At Au1 the isomer shift comes out as +3.88 mm/s.", "At Au1, a coarser mesh of k-points changes the quadrupole splitting by 0.08 mm/s.", "At Au2 the isomer shift comes out as +2.48 mm/s.", "By Löwdin's projections in the DFT code, Au1's d orbitals hold 9.81 electrons, and dxy + dx²−y² − (dxz + dyz)/2 − dz² is +0.01, with z along the axis of Vzz; Au2's d orbitals hold 9.79 electrons, and dxy + dx²−y² − (dxz + dyz)/2 − dz² is +0.02, with z along the axis of Vzz. These counts move charge from anions to cations, so they compare only between sites with like neighbours, and to about 0.03 electron. A positive imbalance makes Vzz more positive, but uneven p orbitals, which aren't counted, often outweigh it.", "The isomer shift is against a source in Pt, from the density at the nucleus by a straight line that is fitted to the measured shifts of 12 sites. It misses those by nearly a fifth of their range, so the shift isn't given as a value."]}, "run_times": {"this_property": ["r²SCAN single point with electric field gradients (7 atoms, 3,420 k-points): 1.8 min on 4 vCPUs (Intel Xeon).", "r²SCAN single point with electric field gradients on a coarser k-mesh as a check (7 atoms, 1,760 k-points): 74 s on 4 vCPUs (Intel Xeon).", "r²SCAN single point (7 atoms, 800 k-points): 25 s on 4 vCPUs (AMD EPYC).", "Together these used 14 vCPU-minutes."]}}